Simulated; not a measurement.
{"formula": "Gd4Te3Se4", "space_group": "C2/m", "property": "band gap", "method": {"name": "HSE06, without phonons or spin–orbit coupling, but for the values that name the coupling", "program": "dft", "known_error": "In our tests on 150 semiconductors to which it gave 1 to 4 eV, HSE06 missed the measured gap by 0.3 eV on average, and was up to about 1 eV too narrow in ionic ones."}, "notes": ["HSE06's band edges were sought on its k-mesh, at points where the ground state's bands lie at or near their edges, and where its own levels pointed to a narrower gap. So a place that symmetry doesn't fix is usually taken from those bands, and is only rough.", "That is with the moments along c, and is only an estimate, since a magnet's band edges may be other states in the two methods.", "Coordinates of k are in the reciprocal axes of the conventional cell.", "The remaining notes are on the crystal's structure and ground state.", "r²SCAN+rVV10 can choose the wrong magnetic order, or give one to a crystal that really has none."], "structure": {"cell": {"a": 7.038, "b": 14.023, "c": 7.018, "beta": 105.41}, "sites": [["Gd", "8j", 0.2407, 0.3426, 0.7443], ["Te", "2a", 0, 0, 0], ["Te", "4i", 0.3769, 0, 0.6249], ["Se", "4g", 0, 0.2897, 0], ["Se", "4h", 0, 0.2046, 0.5]], "relaxed_in": "r²SCAN+rVV10", "starting_structure": "a calculated one, made by putting other elements into a structure from the Materials Project or the Crystallography Open Database and relaxing it with the learned potential PET-OMat"}, "values": {"band_gap_eV": 2.12, "gap_type": "indirect", "valence_top_at": "near k = (0.38, 0, −0.41)", "conduction_bottom_at": "near k = (0.25, 1, −0.25)", "least_direct_gap_eV": 2.22, "least_direct_gap_at": "zone-boundary point k = (0, 1, 0)", "band_gap_with_spin_orbit_eV": 2.04}, "ground_state": {"method": "r²SCAN+rVV10", "program": "dft", "energy_above_hull_meV_per_atom": 19, "band_gap_eV": 1.66, "band_gap_with_spin_orbit_eV": 1.58, "magnetic_order": "antiferromagnetic"}, "notes_on_the_results": {"notes": ["The gap with spin–orbit coupling is HSE06's, less the 0.08 eV that the coupling takes from the gap in r²SCAN+rVV10 on this structure."]}, "run_times": {"this_property": ["HSE06 single point with band energies (11 atoms, 3×3×3 k-mesh, bands at 10 k-points, spin-polarised): 40 s on 16 vCPUs (AMD EPYC).", "PBEsol+U single point (11 atoms, 8 k-points, spin-polarised): 12 s on 4 vCPUs (Intel Xeon).", "HSE06 single point (11 atoms, 3×3×3 k-mesh, spin-polarised): 71 s on 16 vCPUs (Intel Xeon).", "Together these used 30 vCPU-minutes."]}}